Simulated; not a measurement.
{"formula": "C14H11N3S2", "space_group": "P-1", "property": "spin–orbit splittings at the band edges", "method": {"name": "r²SCAN with spin–orbit coupling", "program": "dft", "known_error": "In our tests on 11 semiconductors with no atom heavier than tellurium, r²SCAN's split-off energies were typically 5% under the measured ones (in Carrier and Wei, arXiv:cond-mat/0403409), while its gaps are usually too narrow, and its spin splittings have had only one test against measurement (Sakano et al., arXiv:1205.3005)."}, "notes": ["The bands, and so the gap, were made self-consistent with spin–orbit coupling, with no atom moved.", "The crystal has an inversion, which with time reversal keeps every level twofold, so no band's spins are split.", "Coordinates of k are in the reciprocal axes of the conventional cell."], "caution": "The crystal's structure or ground state is in some doubt; see the notes after the results.", "structure": {"cell": {"a": 7.268, "b": 7.988, "c": 12.041, "alpha": 73.89, "beta": 79.1, "gamma": 64}, "sites": [["C", "2i", 0.0833, 0.3358, 0.307], ["C", "2i", 0.0909, 0.154, 0.335], ["C", "2i", 0.1248, 0.4192, 0.192], ["C", "2i", 0.1585, 0.8654, 0.2564], ["C", "2i", 0.1716, 0.3186, 0.1059], ["C", "2i", 0.176, 0.137, 0.1377], ["C", "2i", 0.2177, 0.991, 0.0741], ["C", "2i", 0.3074, 0.9068, 0.8902], ["C", "2i", 0.3222, 0.7182, 0.9211], ["C", "2i", 0.3466, 0.9863, 0.7713], ["C", "2i", 0.3737, 0.612, 0.8377], ["C", "2i", 0.3866, 0.2657, 0.5855], ["C", "2i", 0.3934, 0.8787, 0.6884], ["C", "2i", 0.4077, 0.6928, 0.7215], ["H", "2i", 0.0472, 0.414, 0.3742], ["H", "2i", 0.0612, 0.0794, 0.4215], ["H", "2i", 0.1206, 0.5619, 0.1721], ["H", "2i", 0.2045, 0.3761, 0.0156], ["H", "2i", 0.2755, 0.2532, 0.5423], ["H", "2i", 0.2958, 0.658, 1.0117], ["H", "2i", 0.3708, 0.4131, 0.5604], ["H", "2i", 0.3914, 0.4649, 0.8619], ["H", "2i", 0.4218, 0.9385, 0.598], ["H", "2i", 0.4503, 0.6085, 0.6566], ["H", "2i", 0.4562, 0.8257, 0.4399], ["N", "2i", 0.1379, 0.0603, 0.2496], ["N", "2i", 0.202, 0.8332, 0.1509], ["N", "2i", 0.2613, 0.0266, 0.9631], ["S", "2i", 0.1302, 0.7283, 0.3843], ["S", "2i", 0.3333, 0.218, 0.7402]], "relaxed_in": "r²SCAN+rVV10", "starting_structure": "a measured one from the Crystallography Open Database"}, "values": {"r²SCAN_gap_without_the_coupling_eV": 1.18, "r²SCAN_gap_with_the_coupling_eV": 1.18, "valence_top_at": "near k = (0.5, 0.04, 0.37)", "conduction_bottom_at": "zone-boundary point k = (0.5, 0.5, 0)", "valence_spin_splitting_meV": 0, "valence_spin_splitting_coefficient_α_eV_Å": 0, "conduction_spin_splitting_meV": 0, "conduction_spin_splitting_coefficient_α_eV_Å": 0}, "ground_state": {"method": "r²SCAN+rVV10", "program": "dft", "energy_above_hull_meV_per_atom": 234, "magnetic_order": "none"}, "notes_on_the_results": {"notes": ["Without the coupling, neither edge is a threefold level that lies clear of the other bands, so no split-off energy is given.", "The remaining notes are on the crystal's structure and ground state.", "In our tests on crystals of molecules, so narrow a gap in r²SCAN+rVV10 was typically 25 to 40% narrower than HSE06's, which may itself be too narrow."]}, "run_times": {"this_property": ["r²SCAN single point, 2 runs (60 atoms): 9 s (18 k-points) and 28 s (75 k-points) on 16 vCPUs (Intel Xeon).", "r²SCAN single point with band energies, 3 runs (60 atoms, 18 k-points): from 21 s (bands at 30 k-points) to 42 s (bands at 52 k-points) on 16 vCPUs (Intel Xeon), summing to 92 s.", "r²SCAN+SOC single point with band energies (60 atoms, 18 k-points, with a search for the band edges over many further k-points): 33 s on 16 vCPUs (AMD EPYC).", "Together these used 43 vCPU-minutes."]}}